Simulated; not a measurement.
{"formula": "Ba3SeF3", "space_group": "R-3", "property": "effective masses", "method": {"name": "r²SCAN+rVV10 without spin–orbit coupling or phonons, as the bare bands' conductivity masses, averaged over each edge's carriers at 300 K", "program": "The DFT code and BoltzTraP2 26.3.1"}, "notes": ["A carrier's mass is the harmonic mean over directions.", "The distance to the next band is the least at one k-point, among the states within 0.1 eV of the edge.", "Coordinates of k are in the reciprocal axes of the conventional cell."], "caution": "Some of these results are doubtful; see the notes after them.", "values": {"electron_mass_mₑ": 1.2, "electron_masses_by_direction_mₑ": {"in the ab plane": 1.4, "along c": 0.92}, "electron_density_of_states_mass_mₑ": 2.5, "effective_density_of_conduction_states_at_300_K_per_cm3": 1e+20, "conduction_bottom_at": "zone-boundary point k = (0, 0.5, 1)", "distance_to_the_next_conduction_band_eV": 0.16, "hole_mass_mₑ": 3.7, "hole_masses_by_direction_mₑ": {"in the ab plane": 3.7, "along c": 3.6}, "hole_density_of_states_mass_mₑ": 9.8, "effective_density_of_valence_states_at_300_K_per_cm3": 7.7e+20, "valence_top_at": "zone-boundary point k = (0, 0.5, 1)", "distance_to_the_next_valence_band_eV": "over 3"}, "structure": {"cell": {"a": 7.73, "c": 22.329}, "sites": [["Ba", "18f", 0.0003, 0.3293, 0.088], ["Se", "6c", 0, 0, 0.3333], ["F", "18f", 0.0019, 0.6678, 0.4604]], "relaxed_in": "r²SCAN+rVV10", "starting_structure": "a calculated one from the Alexandria database"}, "ground_state": {"method": "r²SCAN+rVV10", "program": "dft", "energy_above_hull_meV_per_atom": 65, "magnetic_order": "none"}, "notes_on_the_results": {"notes": ["Holes, whose edge lies at the zone-boundary point k = (0, 0.5, 1): 3.74 mₑ in the ab plane and 3.59 along c, with a harmonic mean of 3.69. Their density-of-states mass, with all bands and valleys, is 9.84 mₑ. At the edge's own wavevector, the next band lies 3.16 eV lower. Among the states within 0.1 eV of the edge, that vertical distance falls to about 3.03 eV.", "The gap of these bands, 0.46 eV, is well under HSE06's with spin–orbit coupling, 0.93, so their edges may be other states than the real ones, or have other shapes.", "The remaining notes are on the crystal's structure and ground state.", "In r²SCAN+rVV10, a gap as narrow as this crystal's is often half the real one, or less."], "on_the_method": {"known_error": "We have no test on bands as narrow as its holes', whose masses depend strongly on the functional, and whose real carriers often hop as small polarons."}}, "run_times": {"this_property": ["r²SCAN+rVV10 single point with band energies, 5 runs (14 atoms, 4×4×4 k-mesh): from 6 s (bands at 30 k-points) to 25 s (bands at 320 k-points) on 16 vCPUs (AMD EPYC), summing to 87 s.", "r²SCAN+rVV10 single point with band energies (14 atoms, 4×4×4 k-mesh, bands at 1 k-point): 12 s on 4 vCPUs (AMD EPYC).", "BoltzTraP2, band interpolation and Boltzmann transport (14 atoms, 4 bands, 481 irreducible k-points): 5 s on 4 vCPUs (Intel Xeon).", "Together these used 24 vCPU-minutes."]}}